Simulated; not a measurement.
{"formula": "V2Fe2Co2GeSi", "space_group": "P-4m2", "property": "plasma frequency and Fermi velocity", "method": {"name": "r²SCAN", "program": "The DFT code and BoltzTraP2 26.3.1", "known_error": "In our tests on 28 metals, its plasma frequencies missed the measured ones by 13% in the median and were mostly too high, most of all in the magnets Fe and FeSn, at 1.7 and 2.6 times the measured."}, "notes": ["BoltzTraP2 interpolated the bands from 205 irreducible k-points. The sums over the Fermi surface are at 300 K, without spin–orbit coupling. The plasma frequency is Drude's, unscreened. All electrons are taken to have one mean free path λ, which isn't calculated. Correlations that make electrons heavier are left out.", "These are the figures of the magnetic order that is given, and can change much with that order.", "The remaining notes are on the crystal's structure and ground state.", "r²SCAN puts the magnetic metals Cr, Fe and Co too low in energy beside many of their compounds, so one that has been made can seem unstable, most of all where that element is among its competing phases.", "r²SCAN can give a metal moments that are too large, or that the real one lacks, and can choose the wrong order."], "structure": {"cell": {"a": 4.001, "c": 5.678}, "sites": [["V", "1a", 0, 0, 0], ["V", "1c", 0.5, 0.5, 0.5], ["Fe", "2g", 0, 0.5, 0.2547], ["Co", "2g", 0, 0.5, 0.7438], ["Ge", "1b", 0.5, 0.5, 0], ["Si", "1d", 0, 0, 0.5]], "relaxed_in": "r²SCAN", "starting_structure": "a calculated one from the Open Quantum Materials Database"}, "values": {"plasma_frequency_eV": 1.72, "rms_fermi_velocity_1e5_m_per_s": 2.09, "resistivity_times_mean_free_path_1e-16_ohm_m2": 35.6, "lowest_plasma_frequency_eV": 1.71, "highest_plasma_frequency_eV": 1.72, "resistivity_times_mean_free_path_along_best_axis_1e-16_ohm_m2": 35.1, "resistivity_times_mean_free_path_along_worst_axis_1e-16_ohm_m2": 36.5, "spin_polarisation_of_current_percent": 85}, "ground_state": {"method": "r²SCAN", "program": "dft", "energy_above_hull_meV_per_atom": 88, "magnetic_order": "ferromagnetic"}, "notes_on_the_results": {"notes": ["The plasma frequency is 1.72 eV in the ab plane and 1.71 along c, with a root mean square of 1.72.", "The resistivity times λ is 35.1 × 10⁻¹⁶ Ω m² in the ab plane and 36.5 along c, with a harmonic mean of 35.6.", "The mean plasma frequency is 1.65 eV for the majority spin and 0.47 eV for the minority spin, which add in squares. In these sums the two spins have 0.28 and 0.01 states per eV and atom, with root-mean-square velocities of 2.05 and 2.82 × 10⁵ m/s. With one relaxation time, the current's spin polarisation is 85%, in favour of the majority spin."]}, "run_times": {"this_property": ["r²SCAN single point with band energies, 3 runs (8 atoms, 864 k-points, spin-polarised): from 16 s (bands at 90 k-points) to 28 s (bands at 320 k-points) on 16 vCPUs (AMD EPYC), summing to 68 s.", "BoltzTraP2, band interpolation and Boltzmann transport, 2 runs (8 atoms, 14 bands): 4 s (90 irreducible k-points) and 4 s (205 irreducible k-points) on 4 vCPUs (Intel Xeon).", "Together these used 19 vCPU-minutes."]}}